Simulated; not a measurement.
{"formula": "Rb2Mn(SO4)F3", "space_group": "P2_1/c", "property": "electric field gradients and quadrupole couplings", "method": {"name": "r²SCAN+U (U = 1.7 eV on Mn)", "program": "dft", "known_error": "In our tests on 74 crystals, none a known magnet or with a U, 83 quadrupole couplings lay typically 10% from the measured ones, but small ones can be far off, and in four salts with nearly degenerate d orbitals Fe's Mössbauer splittings were mostly 1.6 to 3 times too large."}, "notes": ["The gradients are for atoms at rest. Vzz is the tensor's principal value of largest size. A coupling is the size of eQVzz/h, for the isotope's tabulated quadrupole moment Q (Stone, IAEA, INDC(NDS)-0833, 2021). A site's number counts its element's sites in the structure's order.", "The gradients are those of the magnetic state, whose order, uneven filling of the orbitals or slight distortion can give a site a gradient or an asymmetry that the structure's symmetry forbids. Where it makes a site's atoms differ, the largest is given. An NQR line leaves out the hyperfine field of that order, which would split it.", "The remaining notes are on the crystal's structure and ground state.", "In our tests on oxides, the gap in r²SCAN with a U missed measured ones by 0.5 eV on average, and was about as often too wide as too narrow.", "r²SCAN+U can choose the wrong magnetic order, or give one to a crystal that really has none."], "caution": "Some of these results are doubtful; see the notes after them.", "values": {"sites": {"Rb1": {"Vzz_1e21_V_per_m2": 3.02, "asymmetry": 0.98, "isotope": "87Rb", "quadrupole_coupling_size_MHz": 9.74, "highest_NQR_line_MHz": 5.6}, "Rb2": {"Vzz_1e21_V_per_m2": -2.76, "asymmetry": 0.77, "isotope": "87Rb", "quadrupole_coupling_size_MHz": 8.9, "highest_NQR_line_MHz": 4.87}, "Mn1": {"Vzz_1e21_V_per_m2": 5.24, "asymmetry": 0.88, "Vzz_axis": "towards a neighbouring F", "isotope": "55Mn", "quadrupole_coupling_size_MHz": 41.8, "highest_NQR_line_MHz": 11.3}, "Mn2": {"Vzz_1e21_V_per_m2": -3.33, "asymmetry": 0.28, "Vzz_axis": "at 84° to its shortest bond (to F)", "isotope": "55Mn", "quadrupole_coupling_size_MHz": 26.6, "highest_NQR_line_MHz": 7.85}, "S": {"Vzz_1e21_V_per_m2": 3.4, "asymmetry": 0.76, "isotope": "33S", "quadrupole_coupling_size_MHz": 5.7, "highest_NQR_line_MHz": 3.11}, "O1": {"Vzz_1e21_V_per_m2": 13.8, "asymmetry": 0.19, "isotope": "17O", "quadrupole_coupling_size_MHz": 8.52, "highest_NQR_line_MHz": 2.54}, "O2": {"Vzz_1e21_V_per_m2": 12.8, "asymmetry": 0.06, "isotope": "17O", "quadrupole_coupling_size_MHz": 7.95, "highest_NQR_line_MHz": 2.38}, "O3": {"Vzz_1e21_V_per_m2": 12.9, "asymmetry": 0.03, "isotope": "17O", "quadrupole_coupling_size_MHz": 8.0, "highest_NQR_line_MHz": 2.4}, "O4": {"Vzz_1e21_V_per_m2": 14.2, "asymmetry": 0.35, "isotope": "17O", "quadrupole_coupling_size_MHz": 8.76, "highest_NQR_line_MHz": 2.57}, "F1": {"Vzz_1e21_V_per_m2": 10.8, "asymmetry": 0.09}, "F2": {"Vzz_1e21_V_per_m2": 8.14, "asymmetry": 0.56}, "F3": {"Vzz_1e21_V_per_m2": 10.6, "asymmetry": 0.07}}}, "structure": {"cell": {"a": 7.322, "b": 11.139, "c": 8.813, "beta": 92.64}, "sites": [["Rb", "4e", 0.1967, 0.19, 0.3267], ["Rb", "4e", 0.2961, 0.6897, 0.8222], ["Mn", "2a", 0, 0, 0], ["Mn", "2b", 0.5, 0, 0], ["S", "4e", 0.2502, 0.0013, 0.6957], ["O", "4e", 0.106, 0.0561, 0.788], ["O", "4e", 0.175, 0.5971, 0.103], ["O", "4e", 0.3353, 0.0953, 0.6076], ["O", "4e", 0.394, 0.5552, 0.3043], ["F", "4e", 0.0274, 0.6587, 0.455], ["F", "4e", 0.239, 0.0036, 0.1011], ["F", "4e", 0.4793, 0.1583, 0.9448]], "relaxed_in": "r²SCAN+U (U = 1.7 eV on Mn)", "starting_structure": "a measured one from the Crystallography Open Database"}, "ground_state": {"method": "r²SCAN+U", "program": "dft", "energy_above_hull_meV_per_atom": 0, "magnetic_order": "antiferromagnetic"}, "notes_on_the_results": {"notes": ["By Löwdin's projections, Mn1's d orbitals hold 4.89 electrons, and dxy + dx²−y² − (dxz + dyz)/2 − dz² is +0.45, with z along the axis of Vzz; Mn2's d orbitals hold 4.91 electrons, and dxy + dx²−y² − (dxz + dyz)/2 − dz² is −0.44, with z along the axis of Vzz. These counts move charge from anions to cations, so they compare only between sites with like neighbours, and to about 0.03 electron. A positive imbalance makes Vzz more positive, but uneven p orbitals, which aren't counted, often outweigh it.", "Where the asymmetry is near 1, Vzz's sign and axis say little.", "The remaining notes are on the crystal's structure and ground state.", "The electrons with a U may settle in several states, and this is the lowest that a search found in this cell."]}, "run_times": {"this_property": ["r²SCAN+U single point with electric field gradients (44 atoms, 60 k-points, spin-polarised): 1.8 min on 16 vCPUs (AMD EPYC).", "r²SCAN+U single point (44 atoms, 60 k-points, spin-polarised): 2.1 min on 16 vCPUs (AMD EPYC).", "Together these used 64 vCPU-minutes."]}}